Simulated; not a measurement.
{"layers_of": "B", "formula": "B", "series": "Only the coverage changes.", "face": "Co(0001)", "about": "Part of a network of reactions for the thermal atomic layer deposition of Co on itself. The slab was cut from the crystal at rev-vdW-DF2's lattice (a = 2.478, c = 4.003 Å), and is 6.0 Å thick, with its lowest 50% of atoms held. It's a magnet in rev-vdW-DF2, with up to 1.7 μB on an atom, and the learned potentials that proposed its structures take no spin. In rev-vdW-DF2's tests of this slab with Cl, CO and an adatom, a finer k-mesh than the energies' moved an energy of adsorption by up to 0.02 eV (1.2%), a wider cell (where the site was the same) by 0.01 eV (0.7%), and more held layers by 0.02 eV (0.9%), where the percentages are of those energies' mean size. r²SCAN+rVV10 makes the clean slab a stronger magnet than rev-vdW-DF2 does (1.80 μB an atom against 1.67), and can stand apart on it: counted from CH₄ and H₂, it puts a C atom 0.67 eV higher, against at most 0.13 on the pure metals without spin.", "method": "Plane-wave PAW DFT in our DFT code. rev-vdW-DF2 made the structures and vibrations, from starts that learned potentials proposed, and r²SCAN+rVV10, optB88-vdW and RPBE are single points on those structures. optB88-vdW is close kin to rev-vdW-DF2, so their agreement shows little. RPBE has no dispersion, so it binds large fragments too weakly, to the slab and to each other. A star marks what is adsorbed. Energies are electronic, with no zero-point energy unless they say so. PET-MAD ran with D3 dispersion. The slab is Co64, with its lowest 32 atoms held, in a cell of 0.85 nm² by 22.5 Å, with a dipole correction. Its k-mesh is 2×2 shifted for structures and 3×3 shifted for energies, which are extrapolated from a Gaussian smearing of 0.2 eV. Each energy had a search for lower electronic states. rev-vdW-DF2's also tested for a magnet, and the other methods have spin only where it found one. Each layer is the lowest that was found with every copy whole and touching the slab, and with no atom of the slab over about 1.8 Å from its site. It has to repeat with the cell, so an order that doesn't fit is missed. Copies may not come within bonding distance, of about 1.25 single bonds, except by metal, Si or B atoms, or as bare P. Nothing here tests a layer against breaking up, or against a compound of the film.", "known_errors": ["Against 9 binding energies of H, O and small molecules on Ru, Rh and Ir, derived from measurements, the mean absolute error was 0.33 eV (29% of the mean size) in rev-vdW-DF2, 0.49 (43%) in r²SCAN+rVV10, 0.33 (29%) in optB88-vdW and 0.29 (25%) in RPBE. In rev-vdW-DF2, all of them were too strong. RPBE's error is mostly that of NH₃ and two alkanes, which it binds too weakly or not at all. In rev-vdW-DF2, 7 differences between them of over 0.2 eV (0.61 on average) were 25% off, and 100% had the right sign. So rev-vdW-DF2 missed our pass mark (0.2 eV and 25%, with differences under 50% off and 85% right in sign). Trends between faces are barely tested. No measured case had a halogen, a precursor or a large ligand, or was on Mo or a compound.", "Against the 7 densest layers seen in vacuum on Ru and Rh, the mean absolute error was 0.10 of a layer (17% of the mean size) in rev-vdW-DF2, 0.14 (23%) in r²SCAN+rVV10, 0.10 (17%) in optB88-vdW and 0.08 (14%) in RPBE. Ours end where one more molecule binds by under 30 kT, partly at assumed temperatures, and Cl's and Br's were 56% and 31% too dense in rev-vdW-DF2, though slow sticking may limit the measured ones. Against 2 measured falls of binding with coverage on Ru, the mean absolute error was 0.18 eV (41% of the mean size) in rev-vdW-DF2, 0.15 (34%) in r²SCAN+rVV10, 0.18 (40%) in optB88-vdW and 0.07 (16%) in RPBE. So rev-vdW-DF2 met our pass mark (20% in the layers, and 0.2 eV and 50% in the falls). No measured case was of a large ligand, or on Mo or a compound.", "For 42 random fragments and faces, a search twice as long from another seed differed by 0.010 eV a copy on average over 216 counts (4% of their mean change with coverage), and 0.24 at worst, where no atom of the slab had moved by over 0.8 Å. Where one had, it was 0.037 eV a copy on average over 69 counts (11% of their mean change with coverage), and 0.23 at worst.", "In 54 random cases with no spin in the narrower cells, VASP's r²SCAN+rVV10 gave the changes in a copy's mean energy with coverage within 0.011 eV of this program's on average (2.4% of their mean size), and 0.05 eV at worst."], "search": "At each count the learned potential PET-MAD began 64 to 96 relaxations, of ordered and random arrangements and of changes to the lowest. Another learned potential also ranked the lowest, with short anneals. DFT relaxed up to 4 of each count, and a lower one may exist.", "reaction": "BH3(g) → B* + 1.5 H2(g)", "how_to_read": "A further copy's energy is the mean for those added since the row before. Structures have z from the clean slab's highest atom. Only the last listed copy vibrates, with everything else still, and it needn't be a typical one.", "clean_face_in_rev-vdW-DF2": {"sides_Å": [[9.91, 0.0], [-4.96, 8.58]], "repeats_of_its_smallest_cell": 16, "work_function_eV": 5.21, "highest_atoms_Å": "Co 0.00 1.43 -1.94; Co -1.24 3.57 -1.94; Co -2.48 5.72 -1.94; Co -3.72 7.87 -1.94; Co 2.48 1.43 -1.94; Co 1.24 3.57 -1.94; Co 0.00 5.72 -1.94; Co -1.24 7.87 -1.94; Co 4.96 1.43 -1.94; Co 3.72 3.57 -1.94; Co 2.48 5.72 -1.94; Co 1.24 7.87 -1.94; Co 7.44 1.43 -1.94; Co 6.20 3.58 -1.94; Co 4.96 5.72 -1.94; Co 3.72 7.87 -1.94; Co 1.24 0.71 0.00; Co 0.00 2.86 0.00; Co -1.24 5.01 0.00; Co -2.48 7.15 0.00; Co 3.72 0.72 0.00; Co 2.47 2.86 0.00; Co 1.24 5.01 0.00; Co 0.00 7.15 0.00; Co 6.19 0.71 0.00; Co 4.95 2.86 0.00; Co 3.72 5.01 0.00; Co 2.48 7.15 0.00; Co 8.67 0.71 0.00; Co 7.43 2.86 0.00; Co 6.19 5.01 0.00; Co 4.95 7.15 0.00"}, "layers": [{"copies": 1, "per_nm²": 1.2, "each_further_copy_eV": {"rev-vdW-DF2": -0.46, "r²SCAN+rVV10": -0.05, "optB88-vdW": -0.33, "RPBE": -0.04, "range": "0.42 eV, 191% of their mean size (0.41 eV without RPBE)", "signs": "agree"}, "in_rev-vdW-DF2": {"copies_by_their_bonds": {"B to 3 Co": 1}, "bonds_to_the_slab_Å": {"B–Co": "1.88"}, "mean_bader_charge_e": -0.08, "work_function_eV": 5.28, "moment_of_the_cell_μB": {"clean": 106.89, "with_it": 105.2}, "largest_move_of_a_slab_atom_Å": 0.08, "the_last_copy's_wavenumbers_cm-1": "379 392 562", "structure_Å": "B 1.23 7.87 1.15"}}, {"copies": 4, "per_nm²": 4.7, "each_further_copy_eV": {"rev-vdW-DF2": -1.06, "r²SCAN+rVV10": -0.95, "optB88-vdW": -0.91, "RPBE": -0.76, "range": "0.30 eV, 33% of their mean size (0.15 eV without RPBE)", "signs": "agree"}, "mean_of_all_copies_eV": {"rev-vdW-DF2": -0.91, "r²SCAN+rVV10": -0.72, "optB88-vdW": -0.77, "RPBE": -0.58}, "in_rev-vdW-DF2": {"copies_by_their_bonds": {"B to 3 Co": 4}, "bonds_to_the_slab_Å": {"B–Co": "1.94 to 2.32"}, "to_the_nearest_other_copy_Å": "1.66 to 1.67", "contacts_of_bonding_length_between_copies": {"B–B": 3}, "mean_bader_charge_e": -0.11, "work_function_eV": 5.41, "moment_of_the_cell_μB": {"clean": 106.89, "with_it": 102.56}, "largest_move_of_a_slab_atom_Å": 0.13, "the_last_copy's_wavenumbers_cm-1": "293 457 784", "structure_Å": "B 6.32 -0.77 1.31; B -3.80 7.81 1.31; B -0.37 -0.13 1.48; B 2.91 8.41 1.47"}}, {"copies": 6, "per_nm²": 7.1, "each_further_copy_eV": {"rev-vdW-DF2": -1.37, "r²SCAN+rVV10": -1.47, "optB88-vdW": -1.18, "RPBE": -1.1, "range": "0.37 eV, 29% of their mean size (0.29 eV without RPBE)", "signs": "agree"}, "mean_of_all_copies_eV": {"rev-vdW-DF2": -1.06, "r²SCAN+rVV10": -0.97, "optB88-vdW": -0.91, "RPBE": -0.75}, "in_rev-vdW-DF2": {"copies_by_their_bonds": {"B to 3 Co": 6}, "bonds_to_the_slab_Å": {"B–Co": "1.99 to 2.18"}, "to_the_nearest_other_copy_Å": "1.67 to 1.68", "contacts_of_bonding_length_between_copies": {"B–B": 6}, "mean_bader_charge_e": -0.12, "work_function_eV": 5.45, "moment_of_the_cell_μB": {"clean": 106.89, "with_it": 102.0}, "largest_move_of_a_slab_atom_Å": 0.08, "the_last_copy's_wavenumbers_cm-1": "423 498 754", "structure_Å": "B 6.20 6.67 1.47; B 4.76 4.17 1.47; B 6.20 3.32 1.46; B 7.66 5.85 1.46; B 4.74 5.85 1.45; B 7.65 4.17 1.47"}}, {"copies": 8, "per_nm²": 9.4, "each_further_copy_eV": {"rev-vdW-DF2": -1.33, "r²SCAN+rVV10": -1.36, "optB88-vdW": -1.13, "RPBE": -1.08, "range": "0.28 eV, 23% of their mean size (0.23 eV without RPBE)", "signs": "agree"}, "mean_of_all_copies_eV": {"rev-vdW-DF2": -1.13, "r²SCAN+rVV10": -1.07, "optB88-vdW": -0.96, "RPBE": -0.83}, "in_rev-vdW-DF2": {"copies_by_their_bonds": {"B to 3 Co": 7, "B to 1 Co": 1}, "bonds_to_the_slab_Å": {"B–Co": "1.81 to 2.38"}, "to_the_nearest_other_copy_Å": "1.65 to 1.75", "contacts_of_bonding_length_between_copies": {"B–B": 13}, "mean_bader_charge_e": -0.11, "work_function_eV": 4.97, "moment_of_the_cell_μB": {"clean": 106.89, "with_it": 101.39}, "largest_move_of_a_slab_atom_Å": 0.15, "the_last_copy_is_bonded": "B to 3 Co", "the_last_copy's_wavenumbers_cm-1": "283 484 782", "structure_Å": "B 6.26 6.72 1.48; B 4.77 4.19 1.73; B 6.28 3.40 1.47; B 7.71 5.88 1.48; B 4.84 5.88 1.47; B 7.71 4.21 1.48; B 6.26 5.04 2.11; B 3.39 3.40 1.32"}}, {"copies": 10, "per_nm²": 11.8, "mean_of_all_copies_eV": {"rev-vdW-DF2": -1.02, "r²SCAN+rVV10": -0.86, "optB88-vdW": -0.86, "RPBE": -0.73}, "in_rev-vdW-DF2": {"copies_by_their_bonds": {"B to 4 Co": 4, "B to 7 Co": 2, "B to 2 Co": 2, "B to 3 Co": 1, "B to 8 Co": 1}, "bonds_to_the_slab_Å": {"B–Co": "1.89 to 2.48"}, "to_the_nearest_other_copy_Å": "1.64 to 3.45", "contacts_of_bonding_length_between_copies": {"B–B": 9}, "copies_under_a_slab_atom": 3, "mean_bader_charge_e": -0.17, "work_function_eV": 5.29, "moment_of_the_cell_μB": {"clean": 106.89, "with_it": 96.7}, "largest_move_of_a_slab_atom_Å": 1.33, "the_last_copy_is_bonded": "B to 2 Co", "the_last_copy's_wavenumbers_cm-1": "344 609 817", "structure_Å": "B -0.75 6.27 1.29; B 1.70 -0.39 1.58; B 1.09 6.73 1.53; B 0.02 3.29 -0.44; B 3.34 0.29 -0.67; B 0.21 0.39 1.40; B 2.38 5.64 1.26; B 3.41 2.02 -0.41; B 3.20 -1.04 1.98; B -0.12 7.72 2.01"}}, {"copies": 11, "per_nm²": 12.9, "mean_of_all_copies_eV": {"rev-vdW-DF2": -1.1, "r²SCAN+rVV10": -1.06, "optB88-vdW": -0.94, "RPBE": -0.82}, "in_rev-vdW-DF2": {"copies_by_their_bonds": {"B to 3 Co": 9, "B to 1 Co": 2}, "bonds_to_the_slab_Å": {"B–Co": "1.94 to 2.41"}, "to_the_nearest_other_copy_Å": "1.65 to 1.69", "contacts_of_bonding_length_between_copies": {"B–B": 18}, "mean_bader_charge_e": -0.11, "work_function_eV": 5.25, "moment_of_the_cell_μB": {"clean": 106.89, "with_it": 101.38}, "largest_move_of_a_slab_atom_Å": 0.21, "the_last_copy_is_bonded": "B to 1 Co", "the_last_copy's_wavenumbers_cm-1": "341 549 839", "structure_Å": "B 3.92 6.56 1.61; B 5.20 5.53 1.45; B -0.26 1.24 1.45; B 2.54 0.88 1.54; B 1.25 1.94 1.53; B -3.03 5.92 1.52; B -1.30 8.20 1.52; B 4.12 8.22 1.57; B 5.49 7.15 2.03; B -1.48 6.55 1.59; B -2.79 7.61 2.04"}}, {"copies": 12, "per_nm²": 14.1, "each_further_copy_eV": {"rev-vdW-DF2": -0.95, "r²SCAN+rVV10": -0.86, "optB88-vdW": -0.62, "RPBE": -0.7, "range": "0.33 eV, 42% of their mean size (0.33 eV without RPBE)", "signs": "agree"}, "mean_of_all_copies_eV": {"rev-vdW-DF2": -1.09, "r²SCAN+rVV10": -1.04, "optB88-vdW": -0.91, "RPBE": -0.81}, "in_rev-vdW-DF2": {"copies_by_their_bonds": {"B to 3 Co": 9, "B to 1 Co": 3}, "bonds_to_the_slab_Å": {"B–Co": "1.96 to 2.47"}, "to_the_nearest_other_copy_Å": "1.67 to 1.72", "contacts_of_bonding_length_between_copies": {"B–B": 24}, "mean_bader_charge_e": -0.1, "work_function_eV": 4.86, "moment_of_the_cell_μB": {"clean": 106.89, "with_it": 100.92}, "largest_move_of_a_slab_atom_Å": 0.15, "the_last_copy_is_bonded": "B to 1 Co", "the_last_copy's_wavenumbers_cm-1": "376 646 750", "structure_Å": "B -0.03 1.65 1.58; B 1.53 2.24 1.47; B 7.64 5.64 1.58; B 0.29 3.31 2.00; B 0.71 5.03 2.00; B 8.59 2.75 1.55; B 7.37 4.00 1.47; B 1.01 6.64 1.47; B 2.00 3.91 1.55; B 2.31 5.59 1.58; B -0.67 6.21 1.55; B -1.00 4.53 2.00"}}, {"copies": 14, "per_nm²": 16.5, "mean_of_all_copies_eV": {"rev-vdW-DF2": -1.09, "r²SCAN+rVV10": -0.98, "optB88-vdW": -0.95, "RPBE": -0.8}, "in_rev-vdW-DF2": {"copies_by_their_bonds": {"B to 3 Co": 11, "B to 2 Co": 2, "B to 7 Co": 1}, "bonds_to_the_slab_Å": {"B–Co": "1.88 to 2.47"}, "to_the_nearest_other_copy_Å": "1.67 to 3.03", "contacts_of_bonding_length_between_copies": {"B–B": 14}, "copies_under_a_slab_atom": 1, "mean_bader_charge_e": -0.1, "work_function_eV": 5.7, "moment_of_the_cell_μB": {"clean": 106.89, "with_it": 97.15}, "largest_move_of_a_slab_atom_Å": 1.31, "the_last_copy_is_bonded": "B to 3 Co", "the_last_copy's_wavenumbers_cm-1": "334 495 775", "structure_Å": "B -1.95 6.08 1.65; B 5.69 1.71 1.60; B -2.07 4.28 1.85; B 4.99 9.24 1.56; B 3.73 6.22 1.54; B 6.08 5.15 -0.57; B 6.37 3.25 1.77; B 3.98 7.89 1.55; B 1.07 2.00 1.56; B -0.43 4.10 1.60; B 2.53 4.93 1.43; B 1.23 3.72 1.68; B -1.18 7.61 1.56; B 0.05 8.74 1.56"}}, {"copies": 16, "per_nm²": 18.8, "mean_of_all_copies_eV": {"rev-vdW-DF2": -1.1, "r²SCAN+rVV10": -1.0, "optB88-vdW": -0.95, "RPBE": -0.81}, "in_rev-vdW-DF2": {"copies_by_their_bonds": {"B to 3 Co": 13, "B to 2 Co": 1, "B to 1 Co": 1, "B to 8 Co": 1}, "bonds_to_the_slab_Å": {"B–Co": "1.90 to 2.49"}, "to_the_nearest_other_copy_Å": "1.62 to 3.12", "contacts_of_bonding_length_between_copies": {"B–B": 18}, "copies_under_a_slab_atom": 1, "mean_bader_charge_e": -0.1, "work_function_eV": 5.64, "moment_of_the_cell_μB": {"clean": 106.89, "with_it": 95.55}, "largest_move_of_a_slab_atom_Å": 1.27, "the_last_copy_is_bonded": "B to 3 Co", "the_last_copy's_wavenumbers_cm-1": "437 595 684", "structure_Å": "B -0.03 8.58 1.72; B 3.78 6.90 1.71; B 1.02 7.29 1.65; B 2.19 6.18 1.84; B -1.38 7.49 1.51; B 5.21 1.70 1.54; B 1.84 3.84 1.62; B -2.28 6.01 1.51; B 0.44 2.99 2.18; B -1.02 3.55 1.66; B 4.56 8.37 1.57; B 4.08 4.77 -0.56; B 0.11 1.36 1.65; B 6.00 3.25 1.54; B 1.64 2.10 1.38; B 7.40 4.30 1.70"}}, {"copies": 20, "per_nm²": 23.5, "mean_of_all_copies_eV": {"rev-vdW-DF2": -1.14, "r²SCAN+rVV10": -1.05, "optB88-vdW": -0.97, "RPBE": -0.87}, "in_rev-vdW-DF2": {"copies_by_their_bonds": {"B to 3 Co": 13, "B to 4 Co": 3, "B to 2 Co": 2, "B to 1 Co": 1, "B to 7 Co": 1}, "bonds_to_the_slab_Å": {"B–Co": "1.94 to 2.49"}, "to_the_nearest_other_copy_Å": "1.66 to 3.11", "contacts_of_bonding_length_between_copies": {"B–B": 34}, "copies_under_a_slab_atom": 1, "mean_bader_charge_e": -0.1, "work_function_eV": 5.22, "moment_of_the_cell_μB": {"clean": 106.89, "with_it": 95.16}, "largest_move_of_a_slab_atom_Å": 1.36, "the_last_copy_is_bonded": "B to 2 Co", "the_last_copy's_wavenumbers_cm-1": "318 397 762", "structure_Å": "B 0.32 8.89 1.77; B 3.27 7.29 1.79; B 1.62 7.78 1.71; B 1.71 5.97 1.64; B 0.21 4.88 1.58; B -1.95 7.90 1.54; B 5.34 1.96 1.52; B 4.81 6.76 2.21; B 1.80 4.09 1.67; B -2.30 6.19 1.59; B -3.62 7.44 1.66; B 0.30 3.24 2.27; B -1.19 3.67 1.70; B 7.24 4.46 1.78; B 4.79 8.43 1.80; B 3.77 4.94 -0.58; B 0.02 1.58 1.76; B 5.70 3.66 1.61; B 1.55 2.36 1.57; B 5.86 5.43 2.03"}}], "denser_layers": "The search stopped at our limit of 24 copies a nm². The last rows may lie past any real saturation.", "unevenness": "In rev-vdW-DF2 these counts lie above patches of a thinner and a denser layer: 4 (0.93 eV a cell), 6 (0.47 eV a cell), 10 (1.22 eV a cell), 11 (0.44 eV a cell), 12 (0.63 eV a cell), 14 (0.66 eV a cell), 16 (0.66 eV a cell). Either the copies gather into islands, or the denser layer rebuilds the face, or the cell or the search missed a lower arrangement.", "lower_structures": ["In rev-vdW-DF2, with 10 in the cell, a start in which one of the slab's atoms left its site ended 1.95 eV a cell lower, so that layer is at best metastable.", "In rev-vdW-DF2, with 12 in the cell, a start in which one of the slab's atoms left its site ended 0.86 eV a cell lower, so that layer is at best metastable."], "whether_the_methods_agree_on_further_copies": {"margin_eV": 0.05, "on_each_member's_sign": {"agree": 4, "disagree": 0, "too_close_to_tell": 1}, "on_each_pair's_order": {"agree": 9, "disagree": 0, "too_close_to_tell": 1}}, "doubts": ["Some of these results are doubtful; see the notes after them."], "notes_on_the_results": {"doubts": ["The layer of 4 changes the cell's moment by -4.3 μB in rev-vdW-DF2, but by -2.2 in r²SCAN+rVV10, so their magnetic states may differ.", "The layer of 6 changes the cell's moment by -4.9 μB in rev-vdW-DF2, but by -2.1 in r²SCAN+rVV10, so their magnetic states may differ.", "The layer of 8 changes the cell's moment by -5.5 μB in rev-vdW-DF2, but by -2.8 in r²SCAN+rVV10, so their magnetic states may differ.", "The layer of 10 changes the cell's moment by -10.2 μB in rev-vdW-DF2, but by -4.9 in r²SCAN+rVV10, so their magnetic states may differ.", "The layer of 11 changes the cell's moment by -5.5 μB in rev-vdW-DF2, but by -2.3 in r²SCAN+rVV10, so their magnetic states may differ.", "The layer of 12 changes the cell's moment by -6.0 μB in rev-vdW-DF2, but by -2.2 in r²SCAN+rVV10, so their magnetic states may differ.", "The layer of 14 changes the cell's moment by -9.7 μB in rev-vdW-DF2, but by -4.8 in r²SCAN+rVV10, so their magnetic states may differ.", "The layer of 16 changes the cell's moment by -11.3 μB in rev-vdW-DF2, but by -4.5 in r²SCAN+rVV10, so their magnetic states may differ.", "The layer of 20 changes the cell's moment by -11.7 μB in rev-vdW-DF2, but by -5.8 in r²SCAN+rVV10, so their magnetic states may differ.", "With 10, 14, 16, 20 in the cell, atoms of the slab move by up to 1.4 Å, which the listed structures don't show. So those energies include a lifting of atoms or a rebuilding of the face, which wasn't searched for itself. They can lie several eV a cell above the lowest, so no further copy's energy is listed between such a row and the next."]}, "run_times": ["a search for a fragment's layers with the learned potential PET-MAD (84 atoms): 2,555 s on 16 vCPUs (AMD EPYC).", "anneals by molecular dynamics, and relaxations with a learned potential, and not DFT, 10 runs (65 to 84 atoms): 91 to 153 s each on one shared H100.", "relaxations with a learned potential, and not DFT, 10 runs (65 to 84 atoms): 1 to 4 s each on one shared H100.", "rev-vdW-DF2 relaxation of a slab in our DFT code, 38 runs (64 to 84 atoms): 82 to 749 s each on 16 vCPUs (AMD EPYC, Intel Xeon).", "rev-vdW-DF2 single point on a slab in our DFT code, with a search for lower electronic states, 12 runs (64 to 84 atoms): 133 to 317 s each on 16 vCPUs (AMD EPYC, Intel Xeon).", "r²SCAN+rVV10 single point on a slab in our DFT code, with a search for lower electronic states, 11 runs (64 to 84 atoms): 241 to 975 s each on 16 vCPUs (AMD EPYC, Intel Xeon).", "optB88-vdW single point on a slab in our DFT code, with a search for lower electronic states, 11 runs (64 to 84 atoms): 152 to 540 s each on 16 vCPUs (AMD EPYC, Intel Xeon).", "RPBE single point on a slab in our DFT code, with a search for lower electronic states, 11 runs (64 to 84 atoms): 116 to 449 s each on 16 vCPUs (AMD EPYC, Intel Xeon).", "rev-vdW-DF2 force constants of an adsorbate by finite differences in our DFT code, 10 runs (65 to 84 atoms): 111 to 223 s each on 16 vCPUs (AMD EPYC, Intel Xeon)."]}